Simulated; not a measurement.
{"material": "amorphous Al₀.₉Si₀.₁O₁.₅₅ on monolayer MoS₂", "family": "amorphous insulators on monolayer channels", "design": {"channel": "MoS2", "host": "Al", "guest": "Si", "share": 0.1, "nitrogen": 0}, "what": "one periodic stack of amorphous Al₀.₉Si₀.₁O₁.₅₅ and monolayer MoS₂, with two interfaces", "formula": "Al48Mo12H8O86S24Si5", "method": "A stack is periodic, with one perfect trigonal prismatic sheet of 12 formula units between the two faces of a film of the insulator. The film was melted and quenched alone by the learned potential PET-MAD, with every mass set to 25 u, and four hydrogens on each face, which extra anions balance (two H₂O in an oxide). Restraints kept it within 21 Å, the anions apart, and each hydrogen on an anion near its face. That potential, with D3's dispersion, laid the sheet on the film and set the stack's height. Then r²SCAN+rVV10 relaxed its atoms for up to about eight steps at Γ, and r²SCAN at one other k-point lined up the sheet and the film's middle by the potentials at their atoms. The insulator's edges are medians over 6 cells of the glass alone, which PET-MAD quenched and r²SCAN relaxed. They are from PBE0 with 1/ε∞ of exact exchange, in one snapshot of PET-MAD's zero-point and 300 K vibrations. The sheet is cut from the 2H crystal, as r²SCAN+rVV10 relaxes that. Its edges are the free sheet's in HSE06, each moved as spin–orbit coupling moves r²SCAN's. The code is our DFT code, but for the crystal, the spin–orbit shifts and the glass's ε∞, which are VASP's.", "check_against_measurements": {"summary": "This method failed its check, against 20 barriers for holes by photoemission on MoS₂ and WS₂ of one or more layers. A change of insulator was 1.31 eV off (root mean square), where 0.5 was allowed and predicting no change gives 1.28. The values were 1.0 eV off, and the worst, one each of TiO₂ and ZnO, 2.5 eV. Three changes of channel on silica were 0.95 eV off, against 0.57. Six conduction edges by internal photoemission were from 0.4 eV too low to 1.4 eV too high. These figures are from before hydrogen was tethered to the anions in the melt. The channel's gap, which the barrier for electrons subtracts, is unchecked, as are the density, the permittivity and the bonds.", "properties": {}}, "caveats": ["The barriers rest on the dipoles of the film's faces, which the potential and the assumed amount of hydrogen set, and the standard errors leave that out. The potential feels no long-range field, and nothing keeps a film unpolarised. So a stack's barriers are for the film's middle, between faces whose own can differ by 2 eV. An insulator that is grown on a sheet may meet it quite differently, and its screening of the sheet's gap isn't included.", "A stack has a gap if r²SCAN gives it over 0.3 eV at its one k-point. The others are averaged in, and the mean is unsound if they are the majority.", "By our own rule, a cell is partly crystallised if its cations' strongest Bragg peak is over half a perfect crystal's. Glassy ones have 0.15 to 0.4 of it, and some lie between.", "The hybrid's gaps of these glasses can miss those of real films by about 2 eV either way. Silica's is 9.9 eV against a measured 8.9 (Afanas'ev and Stesmans, 2000).", "The quick quench leaves defects in some films, such as molecules of water, or silicon with under four anions."], "against_photoemission": "This very pair wasn't compared. In the check's Al₂O₃ on monolayer MoS₂, the insulator's conduction edge over the channel's valence edge is 0.31 eV above one group's measured value, and the barrier for holes is 0.61 eV below one group's measured value. In the check's Al₂O₃ on multilayer MoS₂, the barrier for holes is within 0.1 eV of the median of 2 series of measurements (whose values span 0.0 eV). This design may miss by another amount.", "this_stack": {"electron_barrier_ev": 2.246, "hole_barrier_ev": 3.168, "r2scan_gap_at_one_k_point_ev": 2.133}, "mean_of_all_stacks": {"electron_barrier_ev": 2.231, "hole_barrier_ev": 3.182, "percent_with_a_gap": 93.75}, "partly_crystallised": false, "strongest_bragg_peak_of_the_cations": 0.149, "closest_pair_across_without_hydrogen": {"atoms": "S–O", "angstrom": 2.86}, "hydrogens_on_no_anion": 0, "oxygens_with_two_or_more_hydrogens": 0, "silicons_with_under_four_anions": 0, "quench_ps": 13.8, "structure_from_learned_potential": {"lattice_angstrom": [[11.0, 0.0, 0.0], [-5.5, 9.526, 0.0], [0.0, 0.0, 27.872]], "sites_fractional": [["Mo", 0.1712, 0.6729, 0.0507], ["S", 0.8371, 0.3378, 0.9951], ["S", 0.8378, 0.339, 0.1069], ["Mo", 0.3377, 0.0063, 0.0514], ["S", 0.0042, 0.6723, 0.9948], ["S", 0.0053, 0.6738, 0.1057], ["Mo", 0.1704, 0.1722, 0.0511], ["S", 0.8364, 0.8384, 0.9951], ["S", 0.8372, 0.8383, 0.1066], ["Mo", 0.3376, 0.5046, 0.0512], ["S", 0.004, 0.1716, 0.9953], ["S", 0.0039, 0.1724, 0.1068], ["Mo", 0.5043, 0.8387, 0.0514], ["S", 0.1711, 0.5053, 0.9952], ["S", 0.17, 0.5054, 0.1065], ["Mo", 0.504, 0.3382, 0.0509], ["S", 0.1718, 0.0067, 0.9952], ["S", 0.1702, 0.0057, 0.1068], ["Mo", 0.6707, 0.6711, 0.0512], ["S", 0.3374, 0.3384, 0.9953], ["S", 0.3375, 0.3384, 0.1069], ["Mo", 0.8378, 0.0054, 0.0511], ["S", 0.5046, 0.6711, 0.996], ["S", 0.5042, 0.6716, 0.1071], ["Mo", 0.6711, 0.1724, 0.0512], ["S", 0.3377, 0.8405, 0.9959], ["S", 0.3371, 0.8392, 0.107], ["Mo", 0.8372, 0.5047, 0.0508], ["S", 0.5043, 0.1718, 0.9954], ["S", 0.5048, 0.1729, 0.1069], ["Mo", 0.0041, 0.8395, 0.0505], ["S", 0.6702, 0.5048, 0.9951], ["S", 0.6704, 0.5046, 0.1066], ["Mo", 0.0033, 0.3377, 0.0509], ["S", 0.6713, 0.0058, 0.9958], ["S", 0.6715, 0.006, 0.107], ["Al", 0.3213, 0.0822, 0.5796], ["Al", 0.6779, 0.6148, 0.6275], ["Al", 0.8154, 0.1984, 0.2668], ["O", 0.4345, 0.8085, 0.6298], ["Al", 0.703, 0.0867, 0.4407], ["Al", 0.8999, 0.5813, 0.3472], ["Al", 0.1796, 0.5376, 0.6083], ["Si", 0.8413, 0.4758, 0.2459], ["O", 0.9473, 0.3672, 0.7207], ["O", 0.1985, 0.5997, 0.6713], ["O", 0.5119, 0.9524, 0.824], ["O", 0.6723, 0.1505, 0.3066], ["Al", 0.9842, 0.8911, 0.3632], ["Al", 0.7581, 0.4936, 0.808], ["Al", 0.332, 0.7706, 0.6822], ["O", 0.839, 0.0637, 0.2548], ["O", 0.2069, 0.6901, 0.5795], ["O", 0.1506, 0.5079, 0.7852], ["O", 0.1325, 0.8796, 0.3594], ["Al", 0.1642, 0.1919, 0.6246], ["O", 0.329, 0.9368, 0.5545], ["Al", 0.1262, 0.1962, 0.4182], ["O", 0.0048, 0.4168, 0.6211], ["O", 0.4717, 0.0972, 0.7689], ["O", 0.4009, 0.7579, 0.739], ["O", 0.5138, 0.7983, 0.3284], ["O", 0.4733, 0.1628, 0.6127], ["O", 0.2958, 0.8993, 0.7097], ["O", 0.7149, 0.8692, 0.6553], ["O", 0.963, 0.2173, 0.8093], ["O", 0.0905, 0.504, 0.4645], ["Al", 0.8453, 0.0359, 0.6659], ["Al", 0.2164, 0.0019, 0.6966], ["O", 0.8673, 0.5524, 0.1941], ["O", 0.878, 0.7921, 0.4746], ["Al", 0.3334, 0.5922, 0.7698], ["O", 0.6379, 0.2581, 0.6879], ["O", 0.3842, 0.1695, 0.5083], ["O", 0.114, 0.1587, 0.4812], ["Al", 0.0052, 0.3974, 0.4122], ["Al", 0.0086, 0.9033, 0.625], ["O", 0.6095, 0.4177, 0.7601], ["O", 0.2679, 0.4654, 0.583], ["O", 0.6062, 0.563, 0.4284], ["O", 0.0808, 0.8971, 0.5659], ["Al", 0.7837, 0.6554, 0.4337], ["Al", 0.7954, 0.7609, 0.8006], ["O", 0.4497, 0.4122, 0.8531], ["O", 0.8557, 0.0829, 0.7276], ["O", 0.2061, 0.041, 0.6363], ["O", 0.3885, 0.6152, 0.4253], ["O", 0.6175, 0.6779, 0.7791], ["Al", 0.4001, 0.8275, 0.5642], ["Al", 0.9982, 0.5962, 0.4819], ["O", 0.9862, 0.0555, 0.6306], ["O", 0.8587, 0.1868, 0.5517], ["O", 0.559, 0.2804, 0.4342], ["O", 0.8663, 0.6691, 0.771], ["O", 0.9332, 0.9459, 0.3136], ["O", 0.8895, 0.9403, 0.799], ["Al", 0.3888, 0.7839, 0.8558], ["O", 0.3219, 0.3057, 0.413], ["O", 0.2519, 0.2045, 0.5716], ["O", 0.899, 0.3631, 0.245], ["Al", 0.4089, 0.5625, 0.5473], ["O", 0.199, 0.3088, 0.6688], ["O", 0.1156, 0.1521, 0.7559], ["Si", 0.608, 0.3015, 0.6304], ["O", 0.9266, 0.4938, 0.8166], ["O", 0.9175, 0.5948, 0.2862], ["O", 0.6086, 0.9686, 0.3945], ["O", 0.0721, 0.2984, 0.3923], ["O", 0.2522, 0.788, 0.8104], ["O", 0.3828, 0.4705, 0.7421], ["O", 0.3247, 0.7884, 0.4105], ["O", 0.7935, 0.0193, 0.4705], ["O", 0.643, 0.3063, 0.8412], ["Al", 0.4317, 0.4864, 0.4393], ["Al", 0.0131, 0.4972, 0.6775], ["O", 0.9561, 0.6512, 0.5353], ["Si", 0.4646, 0.1331, 0.4676], ["O", 0.0227, 0.8722, 0.6907], ["O", 0.3417, 0.1875, 0.7157], ["Al", 0.1466, 0.7852, 0.5461], ["O", 0.1699, 0.7517, 0.4839], ["Al", 0.5685, 0.9775, 0.3328], ["Al", 0.5174, 0.2446, 0.733], ["Al", 0.1134, 0.6154, 0.8234], ["O", 0.8651, 0.7083, 0.3769], ["Al", 0.576, 0.5492, 0.7347], ["O", 0.4027, 0.9703, 0.3336], ["O", 0.7929, 0.1592, 0.6514], ["Al", 0.2529, 0.2876, 0.7234], ["O", 0.7489, 0.2285, 0.7736], ["Al", 0.9022, 0.7843, 0.5415], ["O", 0.6005, 0.9132, 0.5609], ["O", 0.7405, 0.3448, 0.5975], ["Al", 0.7803, 0.2165, 0.7103], ["O", 0.8133, 0.2681, 0.4253], ["Al", 0.5393, 0.5866, 0.836], ["Si", 0.8527, 0.9234, 0.2638], ["O", 0.7194, 0.6164, 0.8456], ["O", 0.4547, 0.2229, 0.3324], ["Al", 0.281, 0.9036, 0.3839], ["Al", 0.6054, 0.1386, 0.8119], ["Al", 0.4669, 0.7702, 0.3887], ["Al", 0.593, 0.8167, 0.6125], ["Al", 0.3842, 0.9035, 0.7694], ["O", 0.9948, 0.5226, 0.3786], ["O", 0.8446, 0.7423, 0.6047], ["Al", 0.4176, 0.23, 0.3909], ["O", 0.5614, 0.6501, 0.5889], ["Al", 0.7397, 0.3762, 0.4175], ["O", 0.1967, 0.6488, 0.8805], ["O", 0.8331, 0.5282, 0.452], ["Al", 0.8887, 0.6977, 0.708], ["Al", 0.2748, 0.2506, 0.5121], ["Al", 0.8482, 0.2741, 0.5996], ["O", 0.3851, 0.436, 0.5009], ["O", 0.6981, 0.7859, 0.261], ["O", 0.7278, 0.4159, 0.3573], ["O", 0.3853, 0.697, 0.517], ["O", 0.3501, 0.0601, 0.4218], ["O", 0.4734, 0.8057, 0.9097], ["O", 0.6746, 0.3761, 0.2574], ["O", 0.9399, 0.9053, 0.2191], ["Si", 0.9562, 0.096, 0.7748], ["Al", 0.9532, 0.3587, 0.7845], ["Al", 0.7715, 0.0157, 0.5355], ["Al", 0.2701, 0.6678, 0.4632], ["O", 0.006, 0.0114, 0.4105], ["O", 0.5808, 0.4325, 0.6349], ["O", 0.8783, 0.9376, 0.538], ["O", 0.9293, 0.5885, 0.68], ["Al", 0.6252, 0.2963, 0.3117], ["O", 0.4112, 0.6433, 0.8291], ["O", 0.7066, 0.6439, 0.6916], ["O", 0.5666, 0.0747, 0.4787], ["Al", 0.9371, 0.9824, 0.4737], ["H", 0.0378, 0.9408, 0.2253], ["H", 0.6278, 0.7746, 0.2845], ["H", 0.4038, 0.0577, 0.3238], ["H", 0.874, 0.6431, 0.1963], ["H", 0.1813, 0.5907, 0.9083], ["H", 0.5657, 0.3133, 0.8555], ["H", 0.5461, 0.8946, 0.9212], ["H", 0.3495, 0.3651, 0.8566]]}, "structure_after_r2scan": {"lattice_angstrom": [[11.0, 0.0, 0.0], [-5.5, 9.526, 0.0], [0.0, 0.0, 27.872]], "sites_fractional": [["Mo", 0.1772, 0.6808, 0.0483], ["S", 0.8435, 0.3467, 0.9923], ["S", 0.8437, 0.347, 0.1045], ["Mo", 0.3436, 0.0136, 0.0488], ["S", 0.0103, 0.6802, 0.992], ["S", 0.0112, 0.6818, 0.1036], ["Mo", 0.177, 0.1804, 0.0486], ["S", 0.8426, 0.8463, 0.9923], ["S", 0.8441, 0.8468, 0.1044], ["Mo", 0.344, 0.5132, 0.0489], ["S", 0.0103, 0.1799, 0.9925], ["S", 0.01, 0.1801, 0.1046], ["Mo", 0.5099, 0.8459, 0.0489], ["S", 0.1775, 0.5135, 0.9926], ["S", 0.1763, 0.5135, 0.1045], ["Mo", 0.5105, 0.3469, 0.0486], ["S", 0.1778, 0.0143, 0.9924], ["S", 0.1762, 0.0132, 0.1046], ["Mo", 0.677, 0.6795, 0.0489], ["S", 0.3438, 0.347, 0.9926], ["S", 0.3438, 0.3464, 0.1048], ["Mo", 0.8438, 0.0133, 0.0485], ["S", 0.5106, 0.6786, 0.9935], ["S", 0.5105, 0.6796, 0.1051], ["Mo", 0.6772, 0.1804, 0.0485], ["S", 0.3439, 0.8477, 0.993], ["S", 0.3432, 0.8465, 0.1048], ["Mo", 0.8438, 0.5135, 0.0484], ["S", 0.5102, 0.18, 0.9925], ["S", 0.5108, 0.1805, 0.1047], ["Mo", 0.0104, 0.8473, 0.048], ["S", 0.6768, 0.5134, 0.9924], ["S", 0.6773, 0.513, 0.1046], ["Mo", 0.0097, 0.3464, 0.0484], ["S", 0.6765, 0.013, 0.9929], ["S", 0.6774, 0.0136, 0.1046], ["Al", 0.3175, 0.0795, 0.5803], ["Al", 0.676, 0.6128, 0.6281], ["Al", 0.8089, 0.1895, 0.2675], ["O", 0.4325, 0.8073, 0.6304], ["Al", 0.7017, 0.0842, 0.4411], ["Al", 0.8982, 0.5771, 0.3471], ["Al", 0.1774, 0.5361, 0.609], ["Si", 0.8432, 0.4691, 0.2459], ["O", 0.9438, 0.3684, 0.7213], ["O", 0.1956, 0.5994, 0.6718], ["O", 0.5089, 0.9522, 0.8243], ["O", 0.6697, 0.1489, 0.3081], ["Al", 0.9822, 0.8878, 0.3637], ["Al", 0.7562, 0.4931, 0.8096], ["Al", 0.3293, 0.7705, 0.6827], ["O", 0.8164, 0.0444, 0.2578], ["O", 0.2052, 0.6884, 0.5801], ["O", 0.1485, 0.509, 0.7854], ["O", 0.1332, 0.8818, 0.3603], ["Al", 0.1608, 0.1899, 0.6251], ["O", 0.3276, 0.9355, 0.5549], ["Al", 0.1256, 0.1935, 0.4187], ["O", 0.0021, 0.4163, 0.6216], ["O", 0.4698, 0.0976, 0.7692], ["O", 0.3994, 0.7586, 0.7392], ["O", 0.5117, 0.7948, 0.3289], ["O", 0.4683, 0.1594, 0.6141], ["O", 0.2929, 0.8993, 0.7101], ["O", 0.7119, 0.8683, 0.657], ["O", 0.9663, 0.2197, 0.8092], ["O", 0.0892, 0.5022, 0.465], ["Al", 0.8439, 0.0347, 0.6671], ["Al", 0.2135, 0.0026, 0.6977], ["O", 0.8728, 0.5446, 0.1938], ["O", 0.8795, 0.7907, 0.4747], ["Al", 0.3309, 0.5923, 0.7699], ["O", 0.6367, 0.2576, 0.6884], ["O", 0.383, 0.1681, 0.5091], ["O", 0.1135, 0.1561, 0.4816], ["Al", 0.0043, 0.3952, 0.4127], ["Al", 0.0062, 0.9015, 0.6259], ["O", 0.608, 0.418, 0.7611], ["O", 0.2667, 0.4652, 0.5837], ["O", 0.606, 0.5625, 0.4299], ["O", 0.0799, 0.895, 0.5671], ["Al", 0.7839, 0.6533, 0.4341], ["Al", 0.7964, 0.7612, 0.8018], ["O", 0.4501, 0.4147, 0.8551], ["O", 0.8559, 0.0826, 0.7285], ["O", 0.2029, 0.0398, 0.6373], ["O", 0.3863, 0.6124, 0.4263], ["O", 0.6181, 0.6791, 0.7803], ["Al", 0.3987, 0.826, 0.5647], ["Al", 0.9975, 0.5944, 0.4825], ["O", 0.9826, 0.0532, 0.6308], ["O", 0.8593, 0.1842, 0.5528], ["O", 0.5587, 0.2794, 0.4352], ["O", 0.8644, 0.6679, 0.7713], ["O", 0.9262, 0.938, 0.3143], ["O", 0.8902, 0.9408, 0.8004], ["Al", 0.3885, 0.783, 0.8559], ["O", 0.322, 0.3043, 0.414], ["O", 0.2487, 0.202, 0.5722], ["O", 0.8983, 0.3541, 0.246], ["Al", 0.4075, 0.5613, 0.5479], ["O", 0.1946, 0.3065, 0.6694], ["O", 0.1154, 0.1488, 0.7558], ["Si", 0.6052, 0.2978, 0.6307], ["O", 0.9248, 0.493, 0.8176], ["O", 0.9186, 0.5885, 0.2863], ["O", 0.6069, 0.9652, 0.3952], ["O", 0.0727, 0.2972, 0.3934], ["O", 0.2501, 0.7881, 0.8105], ["O", 0.3815, 0.4714, 0.7422], ["O", 0.3241, 0.7867, 0.4113], ["O", 0.7928, 0.0175, 0.4711], ["O", 0.641, 0.3054, 0.8418], ["Al", 0.4312, 0.4847, 0.4401], ["Al", 0.0102, 0.4974, 0.6778], ["O", 0.9551, 0.6496, 0.5358], ["Si", 0.4642, 0.132, 0.4685], ["O", 0.0194, 0.8714, 0.6917], ["O", 0.3418, 0.1892, 0.7154], ["Al", 0.145, 0.7834, 0.5467], ["O", 0.1688, 0.7501, 0.4845], ["Al", 0.5673, 0.9741, 0.3332], ["Al", 0.5164, 0.2458, 0.7335], ["Al", 0.1119, 0.6161, 0.8241], ["O", 0.8647, 0.7044, 0.3772], ["Al", 0.5747, 0.55, 0.7362], ["O", 0.4018, 0.9676, 0.3344], ["O", 0.7921, 0.1586, 0.6527], ["Al", 0.2519, 0.2877, 0.7237], ["O", 0.7471, 0.2264, 0.7745], ["Al", 0.9014, 0.7824, 0.542], ["O", 0.6002, 0.9117, 0.5616], ["O", 0.736, 0.3375, 0.5973], ["Al", 0.7781, 0.2157, 0.7114], ["O", 0.8124, 0.2658, 0.4258], ["Al", 0.5383, 0.5883, 0.8373], ["Si", 0.8395, 0.9088, 0.2655], ["O", 0.7191, 0.617, 0.8465], ["O", 0.4541, 0.2215, 0.333], ["Al", 0.2804, 0.9021, 0.3845], ["Al", 0.6026, 0.1376, 0.8126], ["Al", 0.4652, 0.7669, 0.3893], ["Al", 0.5919, 0.8162, 0.6135], ["Al", 0.3825, 0.9043, 0.7698], ["O", 0.9927, 0.5191, 0.379], ["O", 0.8425, 0.7407, 0.6053], ["Al", 0.4181, 0.2291, 0.3915], ["O", 0.559, 0.6485, 0.59], ["Al", 0.739, 0.374, 0.418], ["O", 0.1986, 0.6508, 0.8808], ["O", 0.8322, 0.5258, 0.4527], ["Al", 0.886, 0.6965, 0.7086], ["Al", 0.2738, 0.2492, 0.5129], ["Al", 0.8471, 0.2712, 0.6004], ["O", 0.3842, 0.4345, 0.5017], ["O", 0.6887, 0.7662, 0.264], ["O", 0.7262, 0.4137, 0.3579], ["O", 0.384, 0.6958, 0.5176], ["O", 0.3506, 0.0589, 0.4224], ["O", 0.4843, 0.8052, 0.9073], ["O", 0.6759, 0.3718, 0.2572], ["O", 0.9252, 0.8931, 0.2199], ["Si", 0.9569, 0.0958, 0.7756], ["Al", 0.9521, 0.359, 0.7851], ["Al", 0.7714, 0.0137, 0.536], ["Al", 0.2691, 0.6662, 0.4635], ["O", 0.0036, 0.0092, 0.4108], ["O", 0.5806, 0.4307, 0.6342], ["O", 0.8771, 0.9349, 0.5382], ["O", 0.9273, 0.5896, 0.6792], ["Al", 0.624, 0.2946, 0.3119], ["O", 0.4086, 0.6419, 0.8286], ["O", 0.7035, 0.6413, 0.6921], ["O", 0.5663, 0.0735, 0.4794], ["Al", 0.9364, 0.9803, 0.474], ["H", 0.0253, 0.942, 0.2236], ["H", 0.6161, 0.7594, 0.2857], ["H", 0.4036, 0.0549, 0.3243], ["H", 0.8844, 0.6374, 0.1958], ["H", 0.1837, 0.5925, 0.9086], ["H", 0.5651, 0.3124, 0.8574], ["H", 0.5588, 0.8958, 0.9168], ["H", 0.3512, 0.3676, 0.8616]]}, "definitions": "The barrier for holes is the channel's valence edge less the insulator's, and that for electrons is the insulator's conduction edge less the channel's. By our own rule, the glass's valence edge passes over one filled level for every 20 anions, which in oxides usually puts it 0.2 to 0.7 eV under the highest, and with nitrogen can put it further. Its conduction edge passes over up to as many empty levels that are spread over fewer than ten atoms.", "run_times": ["r²SCAN and HSE06 on the channel in our DFT code, 2 runs (3 to 12 atoms): 8 to 30 s each on 16 vCPUs (AMD EPYC, Intel Xeon).", "melt, quench and vibrations of the glass with PET-MAD, 6 runs (125 atoms): 2,697 to 4,099 s each on 4 vCPUs (AMD EPYC).", "r²SCAN relaxation of the glass in our DFT code, 6 runs (125 atoms): 99 to 333 s each on 16 vCPUs (AMD EPYC, Intel Xeon).", "levels of the glass in our DFT code, once with HSE06 and twice with dielectric-dependent PBE0, 6 runs (125 atoms): 133 to 356 s each on 16 vCPUs (AMD EPYC, Intel Xeon).", "melt and quench of the film with PET-MAD, 16 runs (147 atoms): 881 to 2,013 s each on 4 vCPUs (Intel Xeon).", "relaxation of the sheet on the film with PET-MAD and D3, 16 runs (183 atoms): 422 to 798 s each on 4 vCPUs (AMD EPYC).", "r²SCAN+rVV10 relaxation of the stack in our DFT code, 16 runs (183 atoms): 65 to 716 s each on 16 vCPUs (AMD EPYC, Intel Xeon)."]}